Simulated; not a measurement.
{"formula": "As2O3", "space_group": "P2_1/c", "property": "refractive index and optical absorption", "method": {"name": "r²SCAN+rVV10 by independent particles, moved to HSE06's gap, without excitons, local fields, phonons or spin–orbit coupling", "program": "dft", "known_error": "In our tests on 54 crystals with direct gaps over 1.2 eV, it missed the refractive index measured below the gap by 3% on average, while Abbe numbers were about a quarter too high, and absorption near the edge was often only half the measured."}, "notes": ["Local fields would lower the index and the absorption most for light polarised perpendicular to its chains.", "The onsets share the error of HSE06's gap. In our tests on 150 semiconductors to which it gave 1 to 4 eV, HSE06 missed the measured gap by 0.3 eV on average, and was up to about 1 eV too narrow in ionic ones.", "Coordinates of k are in the reciprocal axes of the conventional cell.", "The remaining notes are on the crystal's structure and ground state.", "A crystal with this formula and space group has been made, but this one began from another, predicted structure, and needn't have the same arrangement of atoms.", "The gap in r²SCAN+rVV10 is typically 20 to 30% too narrow, by our tests."], "structure": {"cell": {"a": 7.062, "b": 5.447, "c": 8.791, "beta": 116.1}, "sites": [["As", "4e", 0.0701, 0.2035, 0.1014], ["As", "4e", 0.431, 0.7097, 0.0447], ["O", "4e", 0.0677, 0.086, 0.9057], ["O", "4e", 0.1667, 0.6099, 0.9878], ["O", "4e", 0.4543, 0.5836, 0.8594]], "relaxed_in": "r²SCAN+rVV10", "starting_structure": "a calculated one from the Alexandria database"}, "values": {"refractive_index_at_long_wavelengths": 1.99, "electronic_permittivity": 3.94, "refractive_index_at_589_nm": 2.04, "refractive_index_at_589_nm_by_polarisation": {"at 38° from c": 1.98, "along b": 2.06, "at 12° from a": 2.08}, "birefringence_at_long_wavelengths": 0.088, "birefringence_at_589_nm": 0.096, "abbe_number": 26, "onset_of_direct_absorption_at_1_per_μm_eV": 4.21, "onset_above_band_gap_eV": 0.24, "onset_of_direct_absorption_at_10_per_μm_eV": 4.66, "direct_absorption_at_589_nm_per_μm": 0, "efficiency_of_an_ideal_solar_cell_0.5_μm_thick_by_direct_absorption_percent": 0.0}, "measured": ["Measured: refractive index 1.92 (claudetite).", "Measured: refractive index 1.92 (claudetite, at 589 nm, anisotropic crystal).", "Measured: size of the birefringence 0.14 (claudetite, greatest minus least index)."], "ground_state": {"method": "r²SCAN+rVV10", "program": "dft", "energy_above_hull_meV_per_atom": 102, "magnetic_order": "none"}, "notes_on_the_results": {"notes": ["Every transition is moved up by 0.87 eV, which makes the least direct gap 4.21 eV, as in HSE06. The band gap in HSE06 is 3.97 eV, and without phonons nothing is absorbed between the two.", "The transition across r²SCAN+rVV10's least direct gap, at a point near k = (0.47, 0.25, 0), is weak: its Kane energy 2|p|²/m is 0.42 eV, as a mean over polarisations. That is summed over the 2 transitions within about 0.03 eV of the lowest. The first transition at that point whose mean Kane energy is 1 eV or more lies 2.01 eV higher.", "The polarisations' onsets lie close together: their spread, from where one reaches 1 per μm to where all do, is 0.04 eV.", "Up to 11 eV, the mean ε₂, smoothed by 0.1 eV, has peaks of 5.0 at 6.5 eV, 4.9 at 7.8 eV, 4.2 at 9.5 eV and 4.2 at 10.3 eV.", "The remaining notes are on the crystal's structure and ground state.", "The crystal lies 102 meV per atom above another structure of this formula, a measured one (COD 9009693) in space group P2_1/c too, whose strongest bonds, judged by their lengths, form layers."]}, "run_times": {"this_property": ["HSE06 single point with band energies (20 atoms, 24 k-points, bands at 6 k-points): 22 s on 16 vCPUs (AMD EPYC).", "r²SCAN+rVV10 single point with independent-particle optics (20 atoms, 60 k-points, 30-point k-mesh for the optics, 160 bands, k·p interpolation between the k-points): 16 s on 16 vCPUs (AMD EPYC).", "r²SCAN+rVV10 single point with independent-particle optics (20 atoms, 60 k-points, 1 k-point for the optics, 33 empty bands): 17 s on 16 vCPUs (Intel Xeon).", "Together these used 15 vCPU-minutes."]}}